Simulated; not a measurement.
{"formula": "Ca3Mg5Ag", "space_group": "P-62m", "property": "orbital make-up of the electronic states", "method": {"name": "r²SCAN, with Löwdin's projections of the states", "program": "our DFT code", "known_error": "In our tests on 61 crystals, our DFT code and VASP agreed within 0.05 eV on a centre and 1 point on a share nine times in ten, but another choice of orbitals often changes a share by 10 to 60% of itself, and typically moves a centre by 0.1 eV, or by 0.3 for an early metal's d and 0.7 for a metal's p."}, "notes": ["Our DFT code projects the states on free atoms' orbitals, made orthogonal by Löwdin's method, and our own script averages over energy, so counts and shares are approximate.", "A shell's centre is the mean energy of the middle 80% of its filled states, over all its element's atoms, and its marks are the means around their 10% and 90% points. Its count includes its share of the bonds, so a formally empty shell has one too.", "Energies are from the Fermi level, and states are counted down to −12 eV. A shell may have gaps between its marks, so its centre is a mean and needn't be a level. Weight in a distant band can pull a mark far out, and the centre too.", "Densities of states are of both spins, and are converged to about 5%, except beside narrow peaks and in dips. Those at the Fermi level are averaged over about 0.1 eV, so beside a steep edge they take in its tail.", "The empty d shell of Ca is projected on for the shares, and not for the counts.", "The d shell of Ca is wide enough to take in part of the neighbours' states, so its weight at the Fermi level can be too high."], "caution": "Some of these results are doubtful; see the notes after them.", "values": {"filled_shells": {"Ag 4d": {"electrons_per_atom": 9.9, "centre_eV": -5.22, "lower_mark_eV": -5.4, "upper_mark_eV": -5.0}}, "states_at_the_fermi_level_per_eV_per_atom": 0.71, "mean_states_per_eV_per_atom_in_ranges_from_the_fermi_level": {"−1.5 to 0 eV": 0.5, "−0.3 to 0 eV": 0.66, "0 to 0.3 eV": 0.74, "0 to 1.5 eV": 0.59}, "shares_at_the_fermi_level_percent": {"Ca 3d": 42, "the rest": 57}, "states_at_the_fermi_level_per_eV_per_atom_of_its_element": {"Ca 3d": 0.9, "Ag 4d": 0.029}}, "structure": {"cell": {"a": 8.071, "c": 4.452}, "sites": [["Ca", "3f", 0.3976, 0, 0], ["Mg", "2d", "1/3", "2/3", 0.5], ["Mg", "3g", 0.7689, 0, 0.5], ["Ag", "1a", 0, 0, 0]], "relaxed_in": "r²SCAN", "starting_structure": "a calculated one from the Alexandria database"}, "ground_state": {"method": "r²SCAN", "program": "our DFT code", "energy_above_hull_meV_per_atom": 80, "magnetic_order": "none"}, "notes_on_the_results": {"notes": ["Within 1.5 eV of the Fermi level the density of states, per eV and atom and averaged over about 0.1 eV, is highest (0.74) at +0.25 eV. Within 1.5 eV of the Fermi level it is lowest (0.35) at −1.30 eV.", "The rest of the states lies in shells that aren't named, such as most elements' outer s, or in no orbital, as between the atoms. At the Fermi level it is so large that the named shells are a poor description. Most metals' empty p shells aren't projected on, so their neighbours' counts and shares take in part of that weight."]}, "run_times": {"this_property": ["Our DFT code, r²SCAN single point with density of states, 2 runs (9 atoms, 200 k-points, 1,500-point k-mesh for the density of states): 17 to 19 s each on 16 vCPUs (AMD EPYC).", "Of these, the runs added for the analysis of the shells (methods run: r²SCAN) used 5.1 vCPU-minutes.", "Of these, the runs added for the analysis of the Fermi level (methods run: r²SCAN) used 4.5 vCPU-minutes.", "A calculation may also rest on runs that weren't added for it."]}}